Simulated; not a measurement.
{"formula": "PtO2", "space_group": "Pnnm", "property": "point defect", "of": {"defect": "interstitial O"}, "method": {"name": "HSE06 supercell at one k-point, with the atoms held where r²SCAN left them after a search in PBEsol, and corrected for its size", "program": "VASP 6.6.1, with our DFT code for the band gap and the permittivities, and pydefect 0.10.1 for the correction", "known_error": "This sort of defect wasn't checked systematically, but donors' levels deeper than 0.1 eV were 0.3 eV from measured ones on average, and anion vacancies' 0.5 eV."}, "notes": ["Charges from +2 to −2 were calculated, in a supercell of 78 atoms whose images lie 9.6 Å apart. There, at one mean-value k-point, away from Γ, VASP relaxed 21 defect structures with PBEsol, and then, with r²SCAN, the best at each charge that the defect held. A relaxation stops, often at its first step in the second functional, once it is predicted to gain under 4 meV more in the first or 8 meV in the second, and that gain is counted. One that runs out of steps may have up to 50 meV left. The size correction (after Kumagai and Oba) uses a static permittivity of 14.7 to 15.2 by axis.", "Each charge's spin was chosen in PBEsol, at a k-point that splits degenerate levels, so a higher one may be the true one. Only the nearest neighbours are listed, so longer bonds may be left out.", "The remaining notes are on the crystal's structure and ground state.", "The measured crystal that matches it was made under high pressure, and may be only metastable at normal pressure."], "caution": "Some of these results are doubtful; see the notes after them.", "values": {"host_band_gap_eV": 2.04, "stable_charges": [0], "further_charges_may_be_stable": true, "transition_levels": []}, "structure": {"cell": {"a": 4.53, "b": 4.51, "c": 3.147}, "sites": [["Pt", "2a", 0, 0, 0], ["O", "4g", 0.2621, 0.3578, 0]], "relaxed_in": "r²SCAN", "starting_structure": "a measured one from the Crystallography Open Database"}, "ground_state": {"method": "r²SCAN", "program": "our DFT code", "energy_above_hull_meV_per_atom": 0, "magnetic_order": "none"}, "notes_on_the_results": {"notes": ["VASP then ran HSE06 on two of the defect's structures and on the perfect cell, with the atoms held. Those are the states that were stable in r²SCAN or might become so, and the hybrid hasn't tested any other charge. The valence-band top is the perfect cell's highest level, moved by r²SCAN's step from its k-point to the true top, and the gap of 2.0 eV is HSE06's by our DFT code. These values leave out spin–orbit coupling, which hardly changes the ground state's gap.", "A charge of +1 isn't counted, since its last carriers may belong to the host, and stay near the defect only in so small a cell. But it may be a real state of the defect.", "As the Fermi level rises through the gap, the defect's charge seems to go from +1 to 0. (+1/0) isn't settled, and came out 0.24 eV above the valence-band top and 1.80 eV below the conduction-band bottom. No negative state was found to be stable in the gap.", "Counting from the valence-band top, the study from r²SCAN's energies, in the same gap, has no level in the gap.", "At a charge of 0, it has 1 O at 1.39 Å. At a charge of +1, with one unpaired electron and 31% of the atoms' spin on one O, it has 1 O at 1.39 Å.", "At a charge of +1, HSE06 leaves a force of 1.6 eV/Å, net of any in the perfect cell, on an atom, so that state might gain up to some tenths of an eV by relaxing.", "The remaining notes are on the crystal's structure and ground state.", "In our tests on compounds of Rh, Ir, Pd, Pt or Au with oxygen or a halogen, so narrow a gap in r²SCAN was typically 45 to 65% narrower than HSE06's, which may itself be too wide."]}, "run_times": {"this_property": ["Our DFT code, r²SCAN single point (6 atoms, 175 k-points): 6 s on 4 vCPUs (AMD EPYC).", "Our DFT code, HSE06 single point with band energies (6 atoms, 250 k-points, bands at 10 k-points): 53 s on 16 vCPUs (AMD EPYC).", "Our DFT code, r²SCAN single point with band energies (6 atoms, 441 k-points, bands at 4 k-points): 6 s on 4 vCPUs (AMD EPYC).", "Our DFT code, r²SCAN DFPT Γ-point phonons, permittivity and Born charges with their ground state (6 atoms, 350 k-points, further k-points of its own for the field's response): 16 s on 16 vCPUs (AMD EPYC).", "pydefect, finite-size charge corrections, 18 runs: 2 to 3 s each on 4 vCPUs, summing to 46 s.", "Its runs, timed or not, include those on the perfect crystal, and the semilocal search for the defect's structures."]}}